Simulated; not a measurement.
{"series": "added I (1 for each (1×1) cell), on bare B2 (110) faces of the class: metal", "what_changes": "the material, and with it the slab's cell and thickness", "about": "These values are gathered from the members' own records, and the series may have further members that aren't given here. A pair of members is compared in the methods that have both. The methods disagree on it if two put it in opposite orders, each by more than any stated margin, and it's otherwise too close to tell if one is within that margin. Signs are counted likewise. A percentage is null where the mean size is within the margin. Agreement between methods doesn't show that they're right.", "quantities": [{"quantity": "the mean energy of 1/2 I₂(g) → I(surface), in eV", "methods_and_checks": ["r²SCAN+rVV10, on the lowest structures that a search on learned potentials and DFT's relaxations found. A mean or a change counts from the starting surface. RPBE and rev-vdW-DF2 are single points on the r²SCAN+rVV10 structures and lattice, and of those only rev-vdW-DF2 has dispersion. The cell keeps the untreated lattice, so a modified layer can be strained. Energies have no zero-point, thermal or spin–orbit terms, and none is a barrier. Against measurements, r²SCAN+rVV10 overbound atoms on metals by a mean 12% of their bonds (28% for halogens), where RPBE erred by 5%, and its shifts of levels were off by 38%. Both missed our marks."], "members": [{"member": "bare NiAl(110), at 8.7 per nm²", "note": "Back bonds broken in the cell: 6. Added atoms that lie beneath a neighbour: 2. Atoms other than H, N, O, S and halogens that lie over 1.2 Å from the starting places that they best match: 1 Al (up to 7.0 Å; 1 lifted by over 1.5 Å, and at most 4.2).", "r²SCAN+rVV10": -1.4, "RPBE": -0.77, "rev-vdW-DF2": -1.25}, {"member": "bare RuAl(110), at 8.0 per nm²", "note": "The added atoms lie on the surface, and break none of its back bonds. Its own record lists a doubt.", "r²SCAN+rVV10": -1.87, "RPBE": -1.0, "rev-vdW-DF2": -1.66}], "agreement": {"margin": 0.03, "all methods": {"on_each_member's_sign": {"agree": 2, "disagree": 0}, "on_each_pair's_order": {"agree": 1, "disagree": 0}}, "RPBE against r²SCAN+rVV10": {"on_each_member's_sign": {"agree": 2, "disagree": 0}, "on_each_pair's_order": {"agree": 1, "disagree": 0}, "mean_difference": 0.75, "mean_absolute_difference_as_percent_of_the_mean_size": 45.9, "mean_absolute_difference_in_changes_between_members_as_percent_of_their_mean_size": 51.1}, "rev-vdW-DF2 against r²SCAN+rVV10": {"on_each_member's_sign": {"agree": 2, "disagree": 0}, "on_each_pair's_order": {"agree": 1, "disagree": 0}, "mean_difference": 0.18, "mean_absolute_difference_as_percent_of_the_mean_size": 11.0, "mean_absolute_difference_in_changes_between_members_as_percent_of_their_mean_size": 12.8}}}, {"quantity": "the change of the work function, in eV", "methods_and_checks": [{"for": ["bare NiAl(110), at 8.7 per nm²"], "about": "r²SCAN+rVV10, on the lowest structures that a search on learned potentials and DFT's relaxations found. A mean or a change counts from the starting surface. RPBE and rev-vdW-DF2 are single points on the r²SCAN+rVV10 structures and lattice, and of those only rev-vdW-DF2 has dispersion. The cell keeps the untreated lattice, so a modified layer can be strained. Energies have no zero-point, thermal or spin–orbit terms, and none is a barrier. Against measurements, r²SCAN+rVV10 overbound atoms on metals by a mean 12% of their bonds (28% for halogens), where RPBE erred by 5%, and its shifts of levels were off by 38%. Both missed our marks. A rebuilt layer's shift of levels depends on the structure that its search ended in, which all the methods share. In 76 such layers a second search moved it by a mean 22% (0.24 eV) in r²SCAN+rVV10, and by up to 2 eV, with a change of sign. It moved 78 plain overlayers' shifts by a mean 4%, and seven of those by 0.05 to 0.5 eV."}, {"for": ["bare RuAl(110), at 8.0 per nm²"], "about": "r²SCAN+rVV10, on the lowest structures that a search on learned potentials and DFT's relaxations found. A mean or a change counts from the starting surface. RPBE and rev-vdW-DF2 are single points on the r²SCAN+rVV10 structures and lattice, and of those only rev-vdW-DF2 has dispersion. The cell keeps the untreated lattice, so a modified layer can be strained. Energies have no zero-point, thermal or spin–orbit terms, and none is a barrier. Against measurements, r²SCAN+rVV10 overbound atoms on metals by a mean 12% of their bonds (28% for halogens), where RPBE erred by 5%, and its shifts of levels were off by 38%. Both missed our marks."}], "members": [{"member": "bare NiAl(110), at 8.7 per nm²", "r²SCAN+rVV10": 0.22, "RPBE": 0.26, "rev-vdW-DF2": 0.25}, {"member": "bare RuAl(110), at 8.0 per nm²", "note": "Its own record lists a doubt.", "r²SCAN+rVV10": -0.68, "RPBE": -0.68, "rev-vdW-DF2": -0.69}], "agreement": {"margin": 0.03, "all methods": {"on_each_member's_sign": {"agree": 2, "disagree": 0}, "on_each_pair's_order": {"agree": 1, "disagree": 0}}, "RPBE against r²SCAN+rVV10": {"on_each_member's_sign": {"agree": 2, "disagree": 0}, "on_each_pair's_order": {"agree": 1, "disagree": 0}, "mean_difference": 0.02, "mean_absolute_difference_as_percent_of_the_mean_size": 4.4, "mean_absolute_difference_in_changes_between_members_as_percent_of_their_mean_size": 4.4}, "rev-vdW-DF2 against r²SCAN+rVV10": {"on_each_member's_sign": {"agree": 2, "disagree": 0}, "on_each_pair's_order": {"agree": 1, "disagree": 0}, "mean_difference": 0.01, "mean_absolute_difference_as_percent_of_the_mean_size": 4.4, "mean_absolute_difference_in_changes_between_members_as_percent_of_their_mean_size": 4.4}}}]}